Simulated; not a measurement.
{"formula": "Ba3Fe2Ge4O14", "space_group": "C2", "property": "effective masses", "method": {"name": "r²SCAN+U without spin–orbit coupling or phonons, as the bare bands' conductivity masses, averaged over each edge's carriers at 300 K", "program": "The DFT code and BoltzTraP2 26.3.1"}, "notes": ["A carrier's mass is the harmonic mean over directions.", "The distance to the next band is the least at one k-point, among the states within 0.1 eV of the edge.", "A density-of-states mass is that of one band with both spins which would hold as many carriers.", "The moments are held in their order, which a real crystal may have lost at 300 K. Another order, even of nearly the same energy, can halve or double a heavy mass.", "Values are capped at 50 mₑ. A heavier mass is only rough, and the interpolation's noise can make it far too light.", "These masses can depend strongly on the U, and with the same U two codes differed by a quarter in one of our tests. Real carriers in such a crystal may hop as small polarons, which are left out.", "The remaining notes are on the crystal's structure and ground state.", "In our tests on oxides, the gap in r²SCAN with a U missed measured ones by 0.5 eV on average, and was about as often too wide as too narrow.", "r²SCAN+U can choose the wrong magnetic order, or give one to a crystal that really has none."], "caution": "Some of these results are doubtful; see the notes after them.", "structure": {"cell": {"a": 14.935, "b": 8.477, "c": 5.266, "beta": 90.92}, "sites": [["Ba", "2a", 0, 0, 0], ["Ba", "4c", 0.2066, 0.3582, 0.9925], ["Fe", "2a", 0, 0.5645, 0], ["Fe", "2b", 0, 0.3345, 0.5], ["Ge", "4c", 0.1238, 0.6891, 0.4878], ["Ge", "4c", 0.168, 0.0658, 0.5091], ["O", "4c", 0.055, 0.7409, 0.2346], ["O", "4c", 0.0588, 0.413, 0.2224], ["O", "4c", 0.0866, 0.1826, 0.6517], ["O", "4c", 0.1047, 0.5619, 0.737], ["O", "4c", 0.1547, 0.8736, 0.6435], ["O", "4c", 0.1701, 0.0672, 0.1854], ["O", "4c", 0.2286, 0.6285, 0.345]], "relaxed_in": "r²SCAN+U (U = 2.5 eV on Fe)", "starting_structure": "a calculated one from the Alexandria database"}, "values": {"electron_mass_mₑ": 33, "electron_masses_by_direction_mₑ": {"along c": 16, "along b": 48, "normal to the bc plane": "over 50"}, "electron_density_of_states_mass_mₑ": 12, "effective_density_of_conduction_states_at_300_K_per_cm3": 1.1e+21, "conduction_bottom_at": "Γ", "distance_to_the_next_conduction_band_of_its_spin_eV": 0.0, "distance_to_the_conduction_bottom_of_the_other_spin_eV": 0.02, "hole_mass_mₑ": 4.5, "hole_masses_by_direction_mₑ": {"along c": 1.6, "along a": 33, "along b": "over 50"}, "hole_density_of_states_mass_mₑ": 3.8, "effective_density_of_valence_states_at_300_K_per_cm3": 1.9e+20, "valence_top_at": "Γ", "distance_to_the_next_valence_band_of_its_spin_eV": 0.58, "distance_to_the_valence_top_of_the_other_spin_eV": 0.32}, "ground_state": {"method": "r²SCAN+U", "program": "dft", "energy_above_hull_meV_per_atom": 4, "magnetic_order": "ferrimagnetic"}, "notes_on_the_results": {"notes": ["Electrons, whose edge lies at Γ: 16.3 mₑ along c, 47.6 along b and 110 normal to the bc plane, with a harmonic mean of 32.6. Their density-of-states mass, that of one band with both spins which would hold as many carriers as all their valleys do, is 12.2 mₑ. At the edge's own wavevector, the next band of its spin lies 0.19 eV higher. Among the states within 0.1 eV of the edge, that vertical distance falls to zero. The other spin's edge lies about 0.02 eV higher.", "Holes, whose edge lies at Γ: 1.64 mₑ along c, 33.3 along a and 50 along b, with a harmonic mean of 4.54. Their density-of-states mass, that of one band with both spins which would hold as many carriers as all their valleys do, is 3.79 mₑ. At the edge's own wavevector, the next band of its spin lies 0.69 eV lower. Among the states within 0.1 eV of the edge, that vertical distance falls to about 0.58 eV. The other spin's edge lies about 0.32 eV lower.", "The remaining notes are on the crystal's structure and ground state.", "The crystal's relaxation moved far from the starting structure."], "on_the_method": {"known_error": "We have no test on magnets or on bands as narrow as its electrons' and holes', whose masses depend strongly on the functional and the U, and whose real carriers often hop as small polarons."}}, "run_times": {"this_property": ["r²SCAN+U single point with band energies, 5 runs (23 atoms, 144 k-points, spin-polarised): from 57 s (bands at 48 k-points) to 3.8 min (bands at 320 k-points) on 16 vCPUs (AMD EPYC), summing to 12 min.", "BoltzTraP2, band interpolation and Boltzmann transport (23 atoms, 10 bands, 525 irreducible k-points): 8 s on 4 vCPUs (AMD EPYC).", "Together these used 3.3 vCPU-hours."]}}